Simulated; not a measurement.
{"formula": "TbAsSe", "space_group": "Pnma", "property": "Bader charges", "method": {"name": "r²SCAN, with Bader's analysis of the density", "program": "our DFT code", "known_error": "In our tests on ten compounds of lanthanides with 4f in the core, our DFT code's charge on the lanthanide was 0.03 to 0.08 e higher than VASP's, and no other element's differed by more."}, "notes": ["A Bader charge is not an oxidation state: in a salt it's usually smaller, and in an alloy it also counts how the atoms share the space.", "Our own script averages the atoms' charges, and gives any maximum of the density on a bond between two like atoms of a non-metal or metalloid to those atoms.", "Electrons between the atoms, as in an electride, count as an atom's unless the density has a maximum there.", "The remaining notes are on the crystal's structure and ground state.", "Tb is calculated as trivalent, with its 4f electrons held in the core, so their moment and levels are left out. Its PAW file is pslibrary's, regenerated with an added f projector that was set by agreement with VASP."], "caution": "The crystal's structure or ground state is in some doubt; see the notes after the results.", "values": {"mean_charges_e": {"Tb": 1.8, "As": -0.56, "Se": -1.24}, "mean_basin_volumes_Å3": {"Tb": 16.2, "As": 23.4, "Se": 27.9}}, "structure": {"cell": {"a": 17.548, "b": 3.9, "c": 3.949}, "sites": [["Tb", "4c", 0.1397, 0.25, 0.2331], ["As", "4c", 0.0019, 0.25, 0.7105], ["Se", "4c", 0.3126, 0.25, 0.2355]], "relaxed_in": "r²SCAN", "starting_structure": "a calculated one from the Materials Project"}, "ground_state": {"method": "r²SCAN", "program": "our DFT code", "energy_above_hull_meV_per_atom": 0, "magnetic_order_without_4f_moments": "none"}, "notes_on_the_results": {"notes": ["The remaining notes are on the crystal's structure and ground state.", "The ground state's bands, in r²SCAN, touch or overlap only slightly, and that functional can close a real gap."]}, "run_times": {"this_property": ["Our DFT code, r²SCAN single point with Bader charges (12 atoms, 160 k-points): 35 s on 4 vCPUs (AMD EPYC)."]}}